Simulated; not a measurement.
{"formula": "Na5W14O44", "space_group": "P-1", "property": "relaxed structure and formation energy", "method": {"name": "r²SCAN+U (U = 3 eV on W)", "program": "dft", "known_error": "On oxides and halides with a U in our tests, it missed measured formation enthalpies by 0.03 eV per atom and volumes by 1% on average. Its competing phases and elements may have used any of our builds. Put on one zero, their energies agreed within 0.13 meV per atom in nine of ten, but about one magnetic run in fifty ended in another state."}, "notes": ["A learned potential took the relaxation's first steps, and DFT finished it. No distortion of lower symmetry was looked for, except any that an order of spins or orbitals brings, so the crystal may be unstable against one.", "The values with spin–orbit coupling rest on a further run, with no atom moved and the spins started along c. All the others leave it out.", "The hull is built from a list of measured and predicted phases of these elements, in the same method. Most of those were relaxed by a learned potential and then loosely by DFT, which in a few left the potential's cell as it was.", "The energies of the metals with a U, and of O₂, F₂ and Cl₂, each have a shift that is fitted to measured formation enthalpies.", "The states at the Fermi level are averaged over about 0.1 eV.", "A label such as Na1 counts that element's sites, in the structure's order.", "The formation energy is relative to bcc Na, W's fitted energy and O₂'s fitted energy.", "Our list of phases has no other structure of this formula, so none was compared.", "The formation energy isn't corrected for spin–orbit coupling.", "r²SCAN+U can choose the wrong magnetic order, or give one to a crystal that really has none."], "caution": "Some of these results are doubtful; see the notes after them.", "structure": {"cell": {"a": 7.289, "b": 7.308, "c": 18.515, "alpha": 96.15, "beta": 90.67, "gamma": 119.62}, "sites": [["Na", "1a", 0, 0, 0], ["Na", "2i", 0.1883, 0.3434, 0.1612], ["Na", "2i", 0.3008, 0.058, 0.6128], ["W", "2i", 0.1895, 0.864, 0.1845], ["W", "2i", 0.2255, 0.4552, 0.3732], ["W", "2i", 0.213, 0.9561, 0.4014], ["W", "2i", 0.2783, 0.552, 0.5962], ["W", "2i", 0.2903, 0.1251, 0.8194], ["W", "2i", 0.3173, 0.6344, 0.8139], ["W", "2i", 0.3445, 0.6869, 0.0267], ["O", "2i", 0.0131, 0.05, 0.8482], ["O", "2i", 0.0227, 0.4163, 0.8271], ["O", "2i", 0.0598, 0.618, 0.6085], ["O", "2i", 0.0689, 0.26, 0.6089], ["O", "2i", 0.1503, 0.173, 0.3917], ["O", "2i", 0.1882, 0.9173, 0.2794], ["O", "2i", 0.1988, 0.4081, 0.2805], ["O", "2i", 0.208, 0.8198, 0.0651], ["O", "2i", 0.2172, 0.4245, 0.0469], ["O", "2i", 0.2327, 0.8394, 0.8264], ["O", "2i", 0.2425, 0.086, 0.7265], ["O", "2i", 0.2606, 0.5141, 0.5014], ["O", "2i", 0.249, 0.991, 0.4944], ["O", "2i", 0.2913, 0.5856, 0.7179], ["O", "2i", 0.3003, 0.7442, 0.3844], ["O", "2i", 0.3358, 0.6836, 0.9311], ["O", "2i", 0.3824, 0.1756, 0.9378], ["O", "2i", 0.3845, 0.4196, 0.8321], ["O", "2i", 0.3934, 0.1612, 0.1737], ["O", "2i", 0.405, 0.7978, 0.1814], ["O", "2i", 0.4861, 0.4681, 0.6111], ["O", "2i", 0.4884, 0.8363, 0.6127]], "relaxed_in": "r²SCAN+U (U = 3 eV on W)", "before_relaxation": {"source": "a measured one from the Crystallography Open Database", "space_group": "P-1", "cell": {"a": 7.274, "b": 7.291, "c": 18.551, "alpha": 96.38, "beta": 90.71, "gamma": 119.66}, "sites": [["Na", "1a", 0, 0, 0], ["Na", "2i", 0.1842, 0.3516, 0.1599], ["Na", "2i", 0.2823, 0.0482, 0.6122], ["W", "2i", 0.1879, 0.8605, 0.184], ["W", "2i", 0.2249, 0.4516, 0.3716], ["W", "2i", 0.2256, 0.9608, 0.4027], ["W", "2i", 0.2727, 0.5439, 0.5948], ["W", "2i", 0.2887, 0.1163, 0.8199], ["W", "2i", 0.3213, 0.6276, 0.8144], ["W", "2i", 0.3467, 0.6896, 0.0264], ["O", "2i", 0.017, 0.06, 0.848], ["O", "2i", 0.025, 0.421, 0.8288], ["O", "2i", 0.057, 0.619, 0.6111], ["O", "2i", 0.062, 0.261, 0.6078], ["O", "2i", 0.152, 0.169, 0.3912], ["O", "2i", 0.18, 0.911, 0.2773], ["O", "2i", 0.207, 0.404, 0.2802], ["O", "2i", 0.209, 0.818, 0.066], ["O", "2i", 0.222, 0.431, 0.045], ["O", "2i", 0.231, 0.836, 0.8258], ["O", "2i", 0.242, 0.092, 0.7285], ["O", "2i", 0.259, 0.517, 0.5016], ["O", "2i", 0.259, 0.994, 0.4941], ["O", "2i", 0.291, 0.58, 0.7197], ["O", "2i", 0.301, 0.743, 0.3827], ["O", "2i", 0.339, 0.693, 0.932], ["O", "2i", 0.382, 0.168, 0.9374], ["O", "2i", 0.39, 0.425, 0.8353], ["O", "2i", 0.394, 0.157, 0.1742], ["O", "2i", 0.404, 0.792, 0.1804], ["O", "2i", 0.48, 0.463, 0.6109], ["O", "2i", 0.481, 0.831, 0.615]]}}, "values": {"formation_energy_eV_per_atom": -2.22, "energy_above_hull_meV_per_atom": 10, "band_gap_eV": 0.0, "states_at_fermi_level_per_eV_per_atom": 0.05, "unenhanced_sommerfeld_coefficient_mJ_per_K2_per_mol_of_atoms": 0.11, "density_g_per_cm3": 6.63, "volume_Å3_per_atom": 13.49, "magnetic_order": "ferromagnetic", "kind_of_order_is_decided_in_this_method": false, "net_moment_μB_per_formula_unit": 1.0, "band_gap_with_spin_orbit_eV": 0.0, "states_at_fermi_level_with_spin_orbit_per_eV_per_atom": 0.08, "dimensions_of_bonding": 3, "is_polar": false, "nearest_neighbours_Å": {"W–O": 1.7, "Na–O": 2.16}, "neighbours": {"Na1": "8 O at 2.72 to 2.87 Å [distorted NaO₈ cube]", "Na2": "8 O at 2.20 to 2.86 Å [distorted NaO₈ hexagonal bipyramid]", "Na3": "8 O (2 at 2.16 to 2.18 and 6 at 2.52 to 2.85 Å, the nearest two 161° apart) [distorted NaO₈ hexagonal bipyramid]", "W1, W5 and W6": "6 O at 1.71 to 2.22 Å [WO₆ octahedron, uneven bonds, angles 78 to 100°]", "W2, W3 and W4": "6 O (5 at 1.70 to 1.99 and 1 at 2.23 to 2.35 Å) [WO₆ octahedron, uneven bonds, angles 81 to 99°]", "W7": "4 O at 1.76 to 1.81 Å [WO₄ tetrahedron]", "O1": "2 W at 1.91 and 1.98 Å (131° apart) and 2 Na at 2.48 and 2.87 Å", "O2, O3, O4, O5, O10, O18, O20, O21 and O22": "2 W at 1.84 to 2.00 Å (145 to 153° apart) and 1 Na at 2.59 to 2.86 Å", "O6, O12, O14 and O16": "2 W (1 at 1.74 to 1.77 and 1 at 2.15 to 2.35 Å) (171 to 178° apart)", "O7, O11 and O13": "1 W at 1.70 to 1.71 Å and 1 Na at 2.16 to 2.20 Å", "O8 and O17": "2 W (1 at 1.80 to 1.81 and 1 at 2.22 Å) (120 to 122° apart) and 1 Na at 2.76 to 2.78 Å", "O9": "1 W at 1.76 Å and 2 Na at 2.24 and 2.72 Å", "O15 and O19": "2 W at 1.88 to 1.97 Å (143 to 149° apart) and 1 Na at 2.47 to 2.52 Å"}, "shortest_distances_of_other_pairs_Å": {"Na–Na": 3.46, "W–W": 3.49, "Na–W": 3.5}, "lowest_mixture_of_other_formulas": [{"formula": "Na2W4O13", "space_group": "P-1", "share_of_atoms": 0.603, "formation_energy_eV_per_atom": -2.241, "structure_is_from": "the Materials Project"}, {"formula": "NaW8O24", "space_group": "I-4", "share_of_atoms": 0.327, "formation_energy_eV_per_atom": -2.21, "structure_is_from": "the Materials Project"}, {"formula": "Na3W8O24", "space_group": "C2/m", "share_of_atoms": 0.069, "formation_energy_eV_per_atom": -2.22, "structure_is_by_analogy": true}], "energy_above_that_mixture_meV_per_atom": 10}, "measured": ["Measured at an unlisted temperature: a = 7.274 Å, b = 7.291 Å, c = 18.551 Å, α = 96.38°, β = 90.71° and γ = 119.66° (Triantafyllou and Christidis, Acta Crystallographica C, 1999; COD 2008539). The relaxed volume is 0.3% larger. In the measured cell, the relaxed fractional coordinates put every atom within 0.12 Å of its measured place."], "notes_on_the_results": {"notes": ["Through its 8 O, Na1 shares edges with 2 Na and 4 W, and corners with 6 W. Through its 8 O, Na2 shares edges with 1 Na and 6 W, and corners with 2 W. Through its 8 O, Na3 shares edges with 6 W, and corners with 2 W. Through its 4 to 6 O, each W shares edges with 0 to 3 Na, and corners with 0 to 4 Na and 3 to 6 W (W–O–W 120 to 178°).", "The relaxed crystal is itself among the listed phases, one from the Materials Project, and the Materials Project or the COD lists a sample in its space group.", "The magnetic order is undecided, since a rougher run with opposed spins, which are slight within the atomic spheres, ended near or below parallel spins and wasn't followed up.", "Occupations of the d shells' natural orbitals, out of 1 for each spin, with U = 3 eV on W: W1, majority 0.39, 0.38, 0.36, 0.35, 0.34 and minority 0.39, 0.38, 0.34 × 2, 0.30; W2, 0.39, 0.37, 0.36 × 2, 0.29 in both spins; W3, 0.40, 0.37, 0.36, 0.35, 0.30 in both spins; W4, 0.39, 0.38, 0.35 × 2, 0.30 in both spins. Other sites are left out.", "The electrons with a U may settle in several states, and this is the lowest that a search found in this cell.", "Its Fermi level lies about 0.2 eV above a gap of about 2.7 eV, with 1 electron between them for every 63 atoms. A functional without exact exchange, or a high symmetry, can spread out a carrier that the real crystal traps.", "The crystal comes out as a metal with its U, which suits insulators: a U favours moments, and an order of charges or orbitals that would open a gap can be missed."]}, "run_times": {"relaxation_and_ground_state": ["The learned potential PET-MAD, first guess at the structure, which DFT may not use (63 atoms): 21 s on 4 vCPUs (Intel Xeon).", "r²SCAN+U single point, 19 runs: from 8 s (63 atoms, 9 k-points, spin-polarised, light settings) to 4.2 min (63 atoms, 140 k-points, spin-polarised) on 16 vCPUs, summing to 19 min.", "r²SCAN+U search for the lowest filling of the orbitals, 2 runs (63 atoms, 4 k-points, spin-polarised, light settings): 23 s to 4.7 min each on 16 vCPUs (AMD EPYC).", "r²SCAN+U relaxation, 2 runs (63 atoms, 50 k-points): 65 s (8 steps) and 12 min (spin-polarised, 11 steps) on 16 vCPUs.", "r²SCAN+U single point with band energies, 3 runs (63 atoms, 140 k-points, spin-polarised): from 2.3 min (bands at 22 k-points) to 4.3 min (bands at 184 k-points) on 16 vCPUs, summing to 9.5 min.", "r²SCAN+U single point with density of states (63 atoms, 24 k-points, 192-point k-mesh for the density of states, spin-polarised): 3.4 min on 16 vCPUs (Intel Xeon).", "r²SCAN+U+SOC single point with density of states (63 atoms, 24 k-points, 192-point k-mesh for the density of states): 6.5 min on 16 vCPUs (AMD EPYC).", "Together these used 15 vCPU-hours."]}}